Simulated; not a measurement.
{"formula": "SrBi2O6", "space_group": "P-31m", "property": "vacancy", "of": {"defect": "Bi vacancy", "charge": 0}, "method": {"name": "r²SCAN supercell, relaxed in a fixed cell", "program": "dft", "known_error": "In 25 pure metals the vacancy's energy was 0.3 eV from the measured one on average and up to 1.1 eV off, and five vacancies other than O's in compounds with a gap were 0.2 to 1.1 eV too low; no alloy or metallic compound was checked, and of magnetic compounds only two oxides, whose O vacancies were 0.3 and 0.9 eV too high."}, "notes": ["Those differ slightly, which adds to the error of any difference between the runs, and can by itself fail a check.", "It is in a supercell of 72 atoms that repeats every 10.7 Å.", "In the compound the chemical potential of Bi is at most its element's, and wherever it is lower, the vacancy costs less by as much.", "Only the neutral defect was calculated, though in a crystal with a gap a charged one may cost less.", "The values leave out spin–orbit coupling.", "The remaining notes are on the crystal's structure and ground state.", "The gap in r²SCAN is typically 20 to 30% too narrow, by our tests."], "caution": "The crystal's structure or ground state is in some doubt; see the notes after the results.", "values": {"formation_energy_with_its_atom_put_in_its_element_eV": 7.24, "the_same_with_no_atom_moved_eV": 11.46, "element_as": "rhombohedral Bi (space group R-3m)", "change_of_net_moment_muB": 1.0}, "structure": {"cell": {"a": 5.571, "c": 5.369}, "sites": [["Sr", "1a", 0, 0, 0], ["Bi", "2d", "1/3", "2/3", 0.5], ["O", "6k", 0.3706, 0, 0.2831]], "relaxed_in": "r²SCAN", "starting_structure": "a measured one from the Crystallography Open Database"}, "ground_state": {"method": "r²SCAN", "program": "dft", "energy_above_hull_meV_per_atom": 21, "magnetic_order": "none"}, "notes_on_the_results": {"notes": ["Relaxing moves the nearest atoms: 6 O by 0.28 to 0.49 Å inwards. That counts only the distance from the site, and the whole move is up to 1.14 Å. The distances that shorten by 0.4 Å or more, to under 3.6 Å, are 3 O–O from 3.11 to 1.27 Å, 6 O–Sr from 3.82 to 3.28 Å, 4 Bi–O from 4.00 to 3.03 Å, 2 Bi–O from 4.00 to 3.10 Å, 4 O–O from 3.58 to 2.90 Å, 2 O–O from 3.58 to 3.03 Å and 5 more, which may include new bonds.", "Some of its spins oppose each other, with up to 0.5 μB on one atom. The crystal's gap in r²SCAN is 1.77 eV, and the vacancy leaves 17.0 electrons in it, about 0.6 eV above the valence band (from 0.2 to 1.4 eV in this cell). Further filled levels lie up to about 0.3 eV above the valence band.", "A learned potential (PET-OMat) gave DFT its first guess, and found no other low minimum by pushing the atoms around this vacancy. Three further starting structures for DFT had a new bond between two of the vacancy's anions. Those gave no clearly lower form. Also relaxed: the same site from a starting structure with bonded anions, 0.63 eV higher (its largest move is O's 1.97 Å, its shortest new contact is O–O at 1.32 Å and its highest filled level lies about 0.7 eV above the valence band); the same site from a starting structure with bonded anions, 0.85 eV higher (its largest move is O's 1.83 Å, its shortest new contact is O–O at 1.29 Å and its highest filled level lies about 1.2 eV above the valence band); the same site from a starting structure with bonded anions, 1.66 eV higher (its largest move is O's 0.98 Å, its shortest new contact is O–O at 1.21 Å and its highest filled level lies about 0.9 eV above the valence band); the same site from the undistorted crystal, 3.79 eV higher.", "The remaining notes are on the crystal's structure and ground state.", "Learned potentials relaxed some other structures of this formula and put them higher, and DFT didn't calculate them, so one may still be lower."]}, "run_times": {"this_property": ["The learned potential PET-OMat, relaxations of a supercell with a vacancy (71 atoms, 1 defect position): 97 s on 16 vCPUs (AMD EPYC).", "r²SCAN relaxation in a fixed cell, 12 runs (2×2×2 k-mesh): from 29 s (71 atoms, 7 steps) to 2.2 min (71 atoms, spin-polarised, 13 steps) on 16 vCPUs (AMD EPYC), summing to 15 min.", "r²SCAN single point, 13 runs (71 atoms, spin-polarised): from 26 s to 2.2 min (both of those: 2×2×2 k-mesh) on 16 vCPUs (AMD EPYC), summing to 13 min.", "r²SCAN single point (9 atoms, 6×6×6 k-mesh): 7 s on 4 vCPUs (AMD EPYC).", "r²SCAN single point, 3 runs (71 atoms, 2×2×2 k-mesh, spin-polarised): 2.5 to 5.9 min each on 16 vCPUs (AMD EPYC), summing to 11 min.", "Together these used 11 vCPU-hours.", "Its runs, timed or not, include those on the perfect crystal, but not any shared ones behind its element's energy."]}}